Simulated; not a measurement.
{"property": "core-level binding energies and their shifts (XPS)", "surface": "hydroxylated monoclinic HfO₂(-111), with 2.3 terminal OH, 2.3 bridging OH and 2.3 H₂O per nm²", "species": "What this step leaves on the surface.", "step": "First ligand exchange, on hydroxylated monoclinic HfO₂(-111), with 2.3 terminal OH, 2.3 bridging OH and 2.3 H₂O per nm²: ZrCp(NMe₂)₃ binds at O–H and loses NMe₂ as HNMe₂", "equation": "O–H* + ZrCp(NMe₂)₃ → O–Zr(C₅H₅)(NMe₂)₂* + HNMe₂", "notation": "A star marks what is bound to the surface. Cp is cyclopentadienyl and NMe₂ is dimethylamido.", "molecules": ["ZrCp(NMe₂)₃, (cyclopentadienyl)tris(dimethylamido)zirconium", "HNMe₂, dimethylamine"], "structure_from": "r²SCAN+rVV10 in our DFT code relaxed it, after a search with a learned potential. Nothing here shows that the step occurs, and the product may have lower forms.", "series": ["Core levels after a step on several surfaces: ZrCp(NMe₂)₃ binds at X–H and loses NMe₂ as HNMe₂, changing the surface", "Core levels after a step on hydroxylated monoclinic HfO₂(-111), with 2.3 terminal OH, 2.3 bridging OH and 2.3 H₂O per nm²: a precursor of Zr binds at O–H and loses NMe₂ as HNMe₂, changing the rest of the precursor"], "slab": "The slab was cut from the bulk crystal, with 3 trilayers, of which the lowest is held. Water was partly split on it, at places that were sought with the learned potential PET-MAD and ranked in r²SCAN+rVV10. Its back has the same ending, which is held too. Here its cell has 84 O, 36 Hf, 40 H, Zr, 9 C and 2 N in all, on 1.31 nm², which makes 0.76 of the added species per nm².", "definition": "A binding energy is the energy that takes one electron out of that atom's core shell, with the other electrons relaxed and the nuclei held, as in the main line of an X-ray photoelectron spectrum (XPS). It counts from the clean face's vacuum level, with the substrate's own lines held where they are on the clean face, as spectra are aligned in practice. A measured spectrum counts from the sample's Fermi level, and so lies several eV lower, so it's the distances between the lines here, the substrate's included, that compare with one. A shift is this line less the other, so that a positive one is a higher binding energy. Its initial-state part is the change in the depth of the shell's Kohn–Sham level without a hole, and its final-state part is the rest, which is negative where the hole is better screened. Satellites, multiplets and vibrations are left out.", "method": "Plane-wave PAW DFT in VASP 6.6.1, in r²SCAN, HSE06 and PBEsol, all on that one structure, with a cutoff of 450 eV, real-space projectors, Gaussian smearing of 0.05 eV, the Γ point, and the Coulomb kernel cut off across the vacuum. The PAW files are O, Hf_sv_GW, H, Zr_sv, C and N_GW. Each energy is the difference of two self-consistent total energies, with and without the hole (ΔSCF). The hole is spherical and has no spin, and the rest of the core is frozen. The runs have no spin. The electron leaves the slab. Our own classical correction turns the thin slab, with a hole in every cell, into a thick solid with one hole. It treats the hole as a charge in a layered dielectric (after Komsa and Pasquarello, Phys. Rev. Lett. 110, 095505, 2013), whose permittivity is the slab's own answer to a field in r²SCAN. With a hole the bands' fillings are held, with few or no empty bands, so VASP's warnings of too few bands and of their order are expected. The energy is minimised until a step gains under 3 meV, or for at most 16 steps (twice, if those still gain over 30), in PBEsol from the ground state's orbitals, and then in each other functional from the last one's. That aims at the state which grows out of the ground state, though where the hole pulls an empty level down, electrons can drift into it. Charges are Bader's, from critic2, and count the hole's own. They're only a rough guide to a shift, since a hole makes its atom's basin swell, and the border between two atoms of one element moves easily. So a species' gain of Bader electrons overstates what the hole draws from the slab, most of all where its atom is bonded to the surface. A bond here is a distance within about 0.4 Å of the sum of two covalent radii.", "scale": "The calculation gives only differences, so each functional is made to match one measured line of each element, which no shift depends on: Zr 3d5/2 at 178.8 eV from the Fermi level in zirconium (as given by the X-Ray Data Booklet), with HSE06 made to match r²SCAN on ZrCl4 gas instead; N 1s at 405.52 eV in NH3 gas (as given by Jana and Herbert, 2023); C 1s at 290.84 eV in CH4 gas (as given by Wang and Chong, 2025); O 1s at 539.9 eV in H2O gas (as given by Ozaki et al., 2016); Hf 4f7/2 at 14.2 eV from the Fermi level in hafnium (as given by the X-Ray Data Booklet), with HSE06 made to match r²SCAN on HfCl4 gas instead. ", "known_errors": "Our lab check was on OH, water and small molecules on oxides, half of them on TiO₂. r²SCAN missed 14 measured shifts between two lines of one element in one sample by 0.30 eV on average, or 11% of their mean size (HSE06 by 0.31 eV and PBEsol by 0.29 eV), and by 1.1 at most, and had the right sign in 14 of the 14 of 0.2 eV or more. It missed 4 distances between lines of unlike elements by 0.34 eV on average, or 0.16% (HSE06 by 0.26 eV and PBEsol by 0.53 eV), and by 0.5 at most. That met our own marks. It had no case like this one, with such a species on this sort of substrate, so these values' errors may be larger. A transition metal's own line in a compound is less sure: r²SCAN missed 6 measured shifts of Ti, Cr, Fe and Co between gases by 0.45 eV on average, or 18% (HSE06 by 0.30 eV). The scale of Zr and Hf is set in a metallic crystal, and carries over to other materials less well. On such scales r²SCAN's binding energies of gases were off from measurements by -0.1 to +0.1 eV for Sn, -1.2 to -0.3 eV for Ti, -1.1 to -0.3 eV for Cr, +0.3 to +0.4 eV for Fe and +0.2 to +0.9 eV for Co (at most 0.3%), and no other element was tested. A distance between such a line and another element's has that error too, and shifts between like compounds should be surer. On the molecules by which we chose the PAW files, r²SCAN's shifts differed on average from those of all-electron PySCF, whose whole core relaxes, by 0.05 eV for Zr (2%; 4 molecules; 0.05 eV in the final-state part alone), 0.04 eV for N (1%; 8 molecules; 0.02 eV in the final-state part alone), 0.05 eV for C (1%; 10 molecules; 0.03 eV in the final-state part alone), 0.03 eV for O (2%; 8 molecules; 0.05 eV in the final-state part alone) and 0.04 eV for Hf (2%; 3 molecules; 0.25 eV in the final-state part alone). In tests on a few insulators and semiconductors, a line moved by 0.03 eV on average and 0.16 at most with the holes twice as far apart, at the same coverage (21 holes, in PBEsol); by 0.03 eV on average and 0.10 at most with a thicker slab (9 holes, in PBEsol); by 0.01 eV on average and 0.08 at most with a finer k-mesh (15 holes, in PBEsol); by 0.03 eV on average and 0.13 at most with a cutoff of 600 eV and exact projectors (9 holes, in r²SCAN). Between our thin slabs of one compound, the distance of the substrate's own lines from each other varies by up to about 0.4 eV (0.7 in SrTiO₃). No shift of a surface species from a free molecule was checked against measurements, and such a one also has the error of the face's vacuum level. The lines are for this coverage, and include the field of the species in the other cells. In three PBEsol tests outside metals, a quarter of the coverage moved a line by 0.14 to 0.37 eV, or 14 to 27% of the species' change to the vacuum level. A line also depends on its structure: bonds 0.02 Å shorter moved one molecule's Hf 4f by 0.22 eV.", "substrate": {"about": "Its own lines are of a hole on one atom near the clean slab's middle, which is only 5 Å under its outermost atoms, moved by their initial-state shifts to the mean of that element's atoms there.", "binding_energy_eV": {"Hf 4f7/2": {"r²SCAN": 20.85, "HSE06": 20.83, "PBEsol": 20.5}, "O 1s": {"r²SCAN": 534.74, "HSE06": 534.72, "PBEsol": 534.89}}, "standard_deviation_of_those_atoms'_levels_in_r²SCAN_eV": {"Hf": 0.04, "O": 0.27}, "electronic_permittivity_in_the_slab's_middle_in_r²SCAN": 4.5, "change_of_the_vacuum_level_from_the_clean_face's_in_r²SCAN_eV": -0.12}, "lines": [{"line": "Zr 3d5/2", "atom": "Zr1", "which_is": "Zr in C9H17N2Zr, bonded to 2 N and 5 C, and to 2 O of the surface", "atoms_like_it_with_itself": 1, "bond_lengths_ang": {"N": [2.08, 2.1], "C": [2.52, 2.53, 2.54, 2.57, 2.57], "surface O": [2.17, 2.29]}, "height_over_the_clean_face's_outermost_heavy_atom_ang": 1.5, "binding_energy_eV": {"r²SCAN": 185.49, "HSE06": 185.44, "PBEsol": 185.15}, "shifts": [{"from": "free ZrCp(NMe2)3's Zr bonded to 3 N and 5 C", "eV": {"r²SCAN": 0.03, "HSE06": 0.04, "PBEsol": -0.04}, "initial-state_part_in_r²SCAN_eV": 0.81, "final-state_part_in_r²SCAN_eV": -0.78}], "in_r²SCAN": {"bader_charge_without_and_with_the_hole_e": [2.39, 2.28], "species'_gain_of_bader_electrons_with_the_hole": 0.22, "correction_for_the_hole's_images_already_included_eV": 2.99}}, {"line": "N 1s", "atom": "N2", "which_is": "N in C9H17N2Zr, bonded to 2 C and Zr", "atoms_like_it_with_itself": 1, "bond_lengths_ang": {"C": [1.45, 1.45], "Zr": [2.1]}, "height_over_the_clean_face's_outermost_heavy_atom_ang": 2.2, "binding_energy_eV": {"r²SCAN": 401.98, "HSE06": 402.0, "PBEsol": 402.16}, "shifts": [{"from": "free ZrCp(NMe2)3's N bonded to 2 C and Zr (the mean of 3 such atoms, at 402.79 eV in r²SCAN, which lie from 402.59 to 402.92)", "eV": {"r²SCAN": -0.81, "HSE06": -0.81, "PBEsol": -0.83}, "initial-state_part_in_r²SCAN_eV": 0.01, "final-state_part_in_r²SCAN_eV": -0.82}], "in_r²SCAN": {"bader_charge_without_and_with_the_hole_e": [-1.28, -1.2], "species'_gain_of_bader_electrons_with_the_hole": 0.12, "correction_for_the_hole's_images_already_included_eV": 3.0}}, {"line": "N 1s", "atom": "N3", "which_is": "N in C9H17N2Zr, bonded to 2 C and Zr", "atoms_like_it_with_itself": 1, "bond_lengths_ang": {"C": [1.44, 1.44], "Zr": [2.08]}, "height_over_the_clean_face's_outermost_heavy_atom_ang": 2.1, "binding_energy_eV": {"r²SCAN": 402.29, "HSE06": 402.29, "PBEsol": 402.48}, "shifts": [{"from": "free ZrCp(NMe2)3's N bonded to 2 C and Zr (the mean of 3 such atoms, at 402.79 eV in r²SCAN, which lie from 402.59 to 402.92)", "eV": {"r²SCAN": -0.51, "HSE06": -0.52, "PBEsol": -0.51}, "initial-state_part_in_r²SCAN_eV": 0.38, "final-state_part_in_r²SCAN_eV": -0.89}], "in_r²SCAN": {"bader_charge_without_and_with_the_hole_e": [-1.25, -1.21], "species'_gain_of_bader_electrons_with_the_hole": 0.14, "correction_for_the_hole's_images_already_included_eV": 2.97}}, {"line": "C 1s", "atom": "C4", "which_is": "C in C9H17N2Zr, bonded to 3 H and N", "atoms_like_it_with_itself": 4, "bond_lengths_ang": {"H": [1.09, 1.1, 1.11], "N": [1.45]}, "height_over_the_clean_face's_outermost_heavy_atom_ang": 2.1, "binding_energy_eV": {"r²SCAN": 290.04, "HSE06": 290.06, "PBEsol": 290.0}, "shifts": [{"from": "free ZrCp(NMe2)3's C bonded to 3 H and N", "eV": {"r²SCAN": -0.77, "HSE06": -0.75, "PBEsol": -0.8}, "initial-state_part_in_r²SCAN_eV": 0.17, "final-state_part_in_r²SCAN_eV": -0.94}], "in_r²SCAN": {"bader_charge_without_and_with_the_hole_e": [0.4, -0.75], "species'_gain_of_bader_electrons_with_the_hole": 0.09, "range_of_the_like_atoms'_initial-state_shifts_from_this_one_eV": [-0.3, 0.37], "correction_for_the_hole's_images_already_included_eV": 2.99}}, {"line": "C 1s", "atom": "C5", "which_is": "C in C9H17N2Zr, bonded to H, 2 C and Zr", "atoms_like_it_with_itself": 5, "bond_lengths_ang": {"H": [1.08], "C": [1.41, 1.42], "Zr": [2.54]}, "height_over_the_clean_face's_outermost_heavy_atom_ang": 2.3, "binding_energy_eV": {"r²SCAN": 289.33, "HSE06": 289.45, "PBEsol": 289.37}, "shifts": [{"from": "free ZrCp(NMe2)3's C bonded to H, 2 C and Zr", "eV": {"r²SCAN": -0.5, "HSE06": -0.49, "PBEsol": -0.53}, "initial-state_part_in_r²SCAN_eV": 0.3, "final-state_part_in_r²SCAN_eV": -0.8}], "in_r²SCAN": {"bader_charge_without_and_with_the_hole_e": [-0.22, -1.28], "species'_gain_of_bader_electrons_with_the_hole": 0.1, "correction_for_the_hole's_images_already_included_eV": 3.04}}, {"line": "O 1s", "atom": "O6", "which_is": "surface O bonded to H and Hf, and to Zr of the species", "atoms_like_it_with_itself": 2, "bond_lengths_ang": {"H": [0.97], "Hf": [2.15], "species Zr": [2.17]}, "height_over_the_clean_face's_outermost_heavy_atom_ang": -0.1, "binding_energy_eV": {"r²SCAN": 535.78, "HSE06": 535.77, "PBEsol": 535.78}, "shifts": [{"from": "the substrate's own line", "eV": {"r²SCAN": 1.05, "HSE06": 1.05, "PBEsol": 0.9}, "initial-state_part_in_r²SCAN_eV": 0.24, "final-state_part_in_r²SCAN_eV": 0.81}], "in_r²SCAN": {"bader_charge_without_and_with_the_hole_e": [-1.34, -0.87], "range_of_the_like_atoms'_initial-state_shifts_from_this_one_eV": [0.0, 0.3], "correction_for_the_hole's_images_already_included_eV": 2.77}}], "agreement_of_the_functionals": {"shifts_whose_sign_they_agree_on": 5, "shifts_whose_sign_they_disagree_on": 0, "other_shifts_within_0.1_eV_of_zero_in_one_or_more": 1, "their_mean_span": "0.06 eV, or 10% of the shifts' mean size"}, "clean_face's_top_atoms'_binding_energies_in_r²SCAN_eV": ["O bonded to 2 H and Hf, 0.0 Å deep: 537.98", "O bonded to H and Hf, 0.3 Å deep: 535.97", "O bonded to H and 2 Hf, 1.0 Å deep: 536.33", "O bonded to 3 Hf, 1.7 Å deep: 534.41", "O bonded to 4 Hf, 3.0 Å deep: 535.10", "O bonded to 3 Hf, 2.3 Å deep: 534.28"], "structure": {"about": "In Å, with z along the outward normal. The atoms with lines are numbered, and the rest of the species and the slab's nearest atoms follow.", "cell_ang": [[11.87, 0.0, 0.0], [-4.945, 11.033, 0.0], [0.0, 0.0, 26.0]], "atoms": ["Zr1 0.00 0.00 0.00", "N2 -0.38 1.97 0.62", "N3 2.00 0.12 0.55", "C4 -1.70 2.57 0.57", "C5 -2.08 -1.27 0.73", "O6 -1.33 0.61 -1.60", "C -1.16 -2.27 0.35", "C -1.56 -0.62 1.87", "C -0.32 -1.22 2.19", "C -0.07 -2.24 1.25", "H -1.26 -2.96 -0.48", "H -2.99 -1.02 0.20", "H -2.02 0.20 2.40", "H 0.32 -0.92 3.01", "H 0.80 -2.88 1.21", "C 2.93 -0.50 1.46", "C 2.69 1.03 -0.34", "H 3.72 -1.05 0.93", "H 3.44 0.25 2.09", "H 2.42 -1.20 2.12", "H 3.42 0.49 -0.98", "H 1.99 1.55 -1.01", "H 3.25 1.81 0.18", "C 0.52 2.88 1.30", "H 0.12 3.17 2.29", "H 0.66 3.81 0.73", "H 1.49 2.42 1.45", "H -2.03 2.89 1.57", "H -1.73 3.47 -0.07", "H -2.45 1.86 0.20", "H -1.20 1.57 -1.58", "Hf -1.90 0.44 -3.67", "H 0.16 -3.12 -2.09", "H 7.98 2.68 -1.31", "O 0.99 -1.01 -1.81", "H 1.87 -1.20 -1.47", "O -0.37 -3.81 -2.51", "O 3.11 2.55 -3.08", "O 0.13 1.05 -3.87", "Hf 4.22 0.74 -3.59", "O -2.34 2.56 -3.25", "O 3.25 -1.16 -3.23", "H 0.79 4.25 -2.05", "H 4.76 -2.28 -1.47", "O -3.16 -1.17 -3.05", "O 5.88 -0.13 -2.49", "O -0.76 -1.36 -3.76", "O 0.28 3.56 -2.52", "O 7.18 2.65 -1.84", "H 6.39 0.57 -2.05", "H -1.54 -5.99 -1.42", "Hf -2.05 -2.95 -3.61", "O 4.39 -3.17 -1.54", "Hf 1.37 2.62 -4.19"]}, "run_times": ["the ground state of a slab in VASP, in PBEsol and then r²SCAN and then HSE06, with its answer to a field (172 atoms): 4,542 s on 16 vCPUs (Intel Xeon).", "a core hole of a slab in VASP, in PBEsol and then r²SCAN and then HSE06, 6 runs (172 atoms): 2,531 to 4,047 s each on 16 vCPUs (AMD EPYC, Intel Xeon)."]}